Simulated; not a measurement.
{"formula": "YbPd5Al2", "space_group": "I4/mmm", "property": "orbital make-up of the electronic states", "method": {"name": "r²SCAN, with Löwdin's projections of the states", "program": "our DFT code", "known_error": "In our tests on 61 crystals, our DFT code and VASP agreed within 0.05 eV on a centre and 1 point on a share nine times in ten, but another choice of orbitals often changes a share by 10 to 60% of itself, and typically moves a centre by 0.1 eV, or by 0.3 for an early metal's d and 0.7 for a metal's p."}, "notes": ["Our DFT code projects the states on free atoms' orbitals, made orthogonal by Löwdin's method, and our own script averages over energy, so counts and shares are approximate.", "A shell's centre is the mean energy of the middle 80% of its filled states, over all its element's atoms, and its marks are the means around their 10% and 90% points. Its count includes its share of the bonds, so a formally empty shell has one too.", "Energies are from the Fermi level, and states are counted down to −12 eV, or −17 for Yb 5d and Al 3p. A shell may have gaps between its marks, so its centre is a mean and needn't be a level. Weight in a distant band can pull a mark far out, and the centre too.", "Densities of states are of both spins, and are converged to about 5%, except beside narrow peaks and in dips. Those at the Fermi level are averaged over about 0.1 eV, so beside a steep edge they take in its tail.", "The rest of the states lies in shells that aren't named, such as most elements' outer s, or in no orbital, as between the atoms. Most metals' empty p shells aren't projected on, so their neighbours' counts and shares take in part of that weight.", "The d shell of Yb is wide enough to take in part of the neighbours' states, so its weight in the filled states and at the Fermi level can be too high.", "These states are calculated without spin–orbit coupling, which would split Yb 4f.", "The remaining notes are on the crystal's structure and ground state.", "r²SCAN binds trivalent Yb too weakly, by about 0.6 eV for each Yb atom beyond its usual error, and divalent YbCl₂ by 0.4, in our tests against measurement. It also puts Yb's filled 4f levels too high, which narrows the gap of a compound of divalent Yb or closes it.", "r²SCAN can give a metal moments that are too large, or that the real one lacks, and can choose the wrong order."], "caution": "The crystal's structure or ground state is in some doubt; see the notes after the results.", "values": {"filled_shells": {"Yb 5d": {"electrons_per_atom": 2.0, "centre_eV": -2.92, "lower_mark_eV": -5.4, "upper_mark_eV": -0.5}, "Yb 4f": {"electrons_per_atom": 13.5, "centre_eV": -1.06, "lower_mark_eV": -1.7, "upper_mark_eV": -0.5}, "Pd 4d": {"electrons_per_atom": 9.3, "centre_eV": -3.32, "lower_mark_eV": -5.0, "upper_mark_eV": -1.7}, "Al 3p": {"electrons_per_atom": 2.1, "centre_eV": -4.19, "lower_mark_eV": -7.6, "upper_mark_eV": -0.6}}, "states_at_the_fermi_level_per_eV_per_atom": 0.85, "mean_states_per_eV_per_atom_in_ranges_from_the_fermi_level": {"−1.5 to 0 eV": 1.48, "−0.3 to 0 eV": 0.58, "0 to 0.3 eV": 0.5, "0 to 1.5 eV": 0.29}, "shares_at_the_fermi_level_percent": {"Yb 4f": 57, "Pd 4d": 16, "Al 3p": 12, "Yb 5d": 7, "the rest": 9}, "states_at_the_fermi_level_per_eV_per_atom_of_its_element": {"Yb 5d": 0.46, "Yb 4f": 3.87, "Pd 4d": 0.22, "Al 3p": 0.4}}, "structure": {"cell": {"a": 4.108, "c": 14.805}, "sites": [["Yb", "2a", 0, 0, 0], ["Pd", "2b", 0, 0, 0.5], ["Pd", "8g", 0, 0.5, 0.145], ["Al", "4e", 0, 0, 0.2528]], "relaxed_in": "r²SCAN", "starting_structure": "a guess, made by putting other elements into another crystal's structure, and relaxing or resizing it with learned potentials"}, "ground_state": {"method": "r²SCAN", "program": "our DFT code", "energy_above_hull_meV_per_atom": 0, "magnetic_order": "antiferromagnetic", "kind_of_order_is_decided_in_this_method": false}, "notes_on_the_results": {"notes": ["Within 1.5 eV of the Fermi level the density of states, per eV and atom and averaged over about 0.1 eV, is highest (4.86) at −1.15 eV. It stays above half of that from −1.28 to −1.02 eV. Within 1.5 eV of the Fermi level it is lowest (0.19) at +1.15 eV.", "The remaining notes are on the crystal's structure and ground state.", "The magnetic order is undecided, since the lowest states are too close to rank with confidence."]}, "run_times": {"this_property": ["Our DFT code, r²SCAN single point with density of states (16 atoms, 243 k-points, 1,280-point k-mesh for the density of states, spin-polarised): 32 s on 16 vCPUs (AMD EPYC)."]}}